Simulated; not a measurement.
{"material": "amorphous Hf₄₀Si₃₄Al₂₆ oxide", "nominal_atomic_percent": {"Al": 9.06, "Hf": 13.94, "O": 65.16, "Si": 11.85}, "how_its_cells_were_made": "The learned potential PET-MAD-S 1.6 cooled 6 melts of about 100 atoms (starting temperature 3900 to 4400 K) at 85 to 98 K/ps, with its pressure corrected to DFT's, to 45% of their starting temperature, and then to 300 K in a few ps. VASP, in r²SCAN+rVV10 without spin, then relaxed each glass's atoms and volume at 0 K. Springs kept the hot anions from pairing. So fast a quench leaves more disorder than a real glass has, and the composition may really crystallise or unmix.", "cell": "Number 1 of 6. One cell's values scatter about the glass's.", "atoms_in_the_cell": {"Al": 10, "Hf": 14, "O": 67, "Si": 12}, "structure": {"method": "A learned potential's quench, last relaxed in r²SCAN+rVV10 by our DFT code.", "cubic_cell_side_angstrom": 10.856, "positions_angstrom": {"Al": [[1.17, 10.45, 6.85], [5.87, 1.31, 2.78], [1.46, 6.46, 8.7], [8.15, 0.65, 4.35], [2.76, 9.41, 9.37], [9.43, 8.95, 2.71], [3.52, 1.03, 8.58], [6.65, 9.21, 3.44], [5.27, 9.78, 0.73], [5.9, 9.66, 8.52]], "Hf": [[7.42, 7.58, 0.42], [10.33, 10.81, 0.48], [2.85, 0.45, 1.15], [10.59, 2.15, 6.21], [7.68, 7.12, 7.08], [4.38, 7.15, 7.59], [10.66, 7.85, 10.59], [8.98, 5.3, 9.38], [0.57, 10.56, 4.05], [1.54, 3.22, 10.66], [1.71, 7.26, 5.26], [2.17, 8.12, 2.0], [5.08, 0.67, 5.7], [7.37, 1.72, 7.88]], "O": [[9.14, 2.23, 7.5], [2.21, 10.62, 8.18], [9.93, 3.81, 5.33], [10.07, 5.43, 3.03], [2.73, 3.54, 5.08], [1.13, 9.13, 5.72], [3.58, 1.79, 6.83], [9.14, 6.47, 0.16], [8.39, 3.66, 1.04], [3.23, 6.75, 0.99], [7.11, 0.91, 5.9], [1.31, 0.86, 5.64], [1.01, 1.29, 0.36], [7.8, 10.55, 8.35], [3.18, 2.45, 1.26], [4.69, 2.06, 4.04], [3.61, 10.8, 10.12], [8.26, 9.73, 3.9], [2.07, 0.12, 2.91], [7.47, 4.9, 3.12], [3.8, 4.37, 7.28], [1.17, 4.28, 1.55], [5.81, 8.03, 4.34], [8.35, 7.41, 2.71], [7.86, 3.37, 9.43], [5.07, 0.58, 1.38], [8.93, 5.33, 7.33], [1.22, 3.22, 7.18], [10.03, 9.57, 9.52], [9.05, 8.52, 7.25], [3.9, 4.37, 2.86], [4.16, 4.45, 0.15], [2.05, 5.25, 9.86], [7.52, 1.6, 3.06], [4.34, 6.42, 9.4], [6.41, 8.86, 1.75], [10.37, 10.83, 7.33], [10.62, 6.42, 9.02], [6.23, 9.14, 10.2], [1.7, 6.27, 3.42], [3.63, 9.31, 1.22], [10.32, 3.59, 10.14], [5.33, 0.47, 8.01], [4.18, 8.89, 8.51], [0.2, 6.16, 5.91], [6.66, 5.74, 0.82], [2.77, 2.42, 9.35], [10.12, 10.72, 2.41], [0.62, 6.85, 1.27], [9.83, 0.96, 4.74], [5.85, 3.24, 1.68], [6.13, 3.11, 7.23], [8.58, 6.19, 5.08], [5.26, 4.36, 5.1], [9.17, 8.91, 0.89], [1.68, 8.01, 9.56], [6.19, 8.39, 7.28], [5.76, 10.69, 3.88], [8.95, 1.26, 10.68], [5.97, 5.82, 7.09], [3.05, 8.5, 3.78], [3.83, 7.12, 5.58], [1.06, 9.43, 0.68], [0.22, 8.6, 3.38], [4.24, 9.75, 5.76], [2.31, 6.82, 7.28], [7.64, 6.83, 9.09]], "Si": [[9.29, 9.89, 8.09], [5.34, 4.38, 6.71], [2.74, 3.22, 6.7], [4.34, 8.45, 4.77], [3.46, 5.83, 10.58], [0.68, 5.57, 2.34], [4.25, 3.62, 1.49], [9.75, 5.27, 5.9], [8.9, 2.84, 10.59], [7.08, 4.39, 1.64], [8.61, 5.99, 3.43], [4.12, 3.6, 4.25]]}}, "density": {"method": "The volume that VASP's r²SCAN+rVV10 gave after the learned potential's quench.", "known_error": "It was 4% from the measured density (root mean square) in 45 oxide glasses and dense films.", "g_per_cm3": 5.42}, "thermal_conductivity": {"method": "Calculated by the harmonic theory of Allen and Feldman, in r²SCAN+rVV10 without spin, by our plane-wave PAW DFT code. That relaxed the cell's atoms again at its volume, to 0.003 eV/Å, and found its force constants by perturbation theory, at 500 eV and Γ. They were interpolated to 4×4×4 wavevectors, with the long-ranged forces of the Born charges. A mode's diffusivity sums its couplings to the others by the heat flux, and we gave that sum's delta function a Gaussian's standard deviation of 1.3 meV, which is four spacings of the lower half of the modes. The modes have Bose–Einstein statistics, and the structure is frozen at every temperature. Anharmonicity, the long free paths of sound waves, any electrons' heat and a film's interfaces are left out.", "known_error": "It usually reads low, and it failed its check on films. For about 55 bulk oxide glasses at room temperature, it gave a median 0.8 of the measured value, and 0.65 to 1.1 for eight in ten. About a quarter of those were measured as diffusivities, which we multiplied by our own heat capacities. For 19 oxide and nitride films the median was 0.8 too, but that range was 0.5 to 1.6, and it predicted the changes between one laboratory's films no better than assuming none. In–Zn and In–Ga–Zn oxides read 0.45 to 0.75, and no oxide of Hf or Zr could be checked. Other temperatures are nearly unchecked, and the cold values can be much lower still, as Si₃N₄'s was at 100 K.", "at_300_k_w_per_m_k": 0.727, "along_x_y_and_z_at_300_k_w_per_m_k": [0.706, 0.697, 0.777], "by_temperature_w_per_m_k": {"100 K": 0.342, "150 K": 0.484, "200 K": 0.59, "250 K": 0.668, "300 K": 0.727, "400 K": 0.805, "500 K": 0.853, "600 K": 0.883}}, "dielectric_response": {"method": "Perturbation theory in r²SCAN+rVV10 by our DFT code, on a shifted 2×2×2 mesh, with the ions' part from the harmonic modes at Γ. One soft mode can dominate that part in a cell.", "known_error": "These weren't themselves checked against measurements. In 356 oxide cells both constants were a median 2% above those of a method in VASP, whose static constant erred by about 25% against measured oxides. That one was 1.6 to 1.8 times too high for five of nine films with much La or Zr, and only 0.4 to 0.6 of the four highest measured constants, those of Nb₂O₅, SrTa₂O₆, LaLuO₃ and a bismuth borate.", "electronic_dielectric_constant": 3.18, "static_dielectric_constant": 10.2, "mean_born_charges_e": {"Al": 2.81, "Hf": 4.62, "O": -2.01, "Si": 3.47}}, "run_times": ["r²SCAN+rVV10 relaxation, perturbation theory with a field and Allen–Feldman sums in our DFT code (103 atoms): 593 s on 16 vCPUs (AMD EPYC)."]}